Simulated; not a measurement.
{"formula": "NaYSn2Cl8", "space_group": "P2/m", "property": "Mössbauer parameters", "of": {"nucleus": "119Sn"}, "method": {"name": "r²SCAN+rVV10", "program": "dft", "known_error": "In our tests its isomer shifts missed 27 measured ones by 0.12 mm/s on average, and its splittings were typically a quarter off, and too large for tin(II)."}, "notes": ["The parameters are for atoms at rest. Velocities are for the γ ray of 23.87 keV. The splitting has the sign of eQVzz, for the excited level's tabulated quadrupole moment Q of −132 mb (Stone, IAEA, INDC(NDS)-0833, 2021).", "The isomer shift is against CaSnO₃ or SnO₂, from the density at the nucleus by a straight line that is fitted to the measured shifts of 27 sites. How well it ranks similar crystals hasn't been tested.", "Spin–orbit coupling is left out, which can move the gradients at and beside Sn. In our tests it moved some heavy elements' by next to nothing, and Bi's in Bi₂Se₃ by over half.", "The remaining notes are on the crystal's structure and ground state.", "The gap of a halide in r²SCAN+rVV10 is typically 25 to 35% too narrow, by our tests."], "values": {"sites": {"Sn": {"isomer_shift_mm_per_s": 4.33, "quadrupole_splitting_mm_per_s": 0.34, "Vzz_1e21_V_per_m2": -3.9, "asymmetry": 0.5, "Vzz_axis": "along b"}}}, "structure": {"cell": {"a": 6.317, "b": 8.195, "c": 6.629, "beta": 91.07}, "sites": [["Na", "1a", 0, 0, 0], ["Y", "1b", 0, 0.5, 0], ["Sn", "2l", 0.5, 0.2451, 0.5], ["Cl", "2m", 0.2627, 0, 0.6515], ["Cl", "2n", 0.2212, 0.5, 0.6692], ["Cl", "4o", 0.2402, 0.2599, 0.1446]], "relaxed_in": "r²SCAN+rVV10", "starting_structure": "a calculated one from the Alexandria database"}, "ground_state": {"method": "r²SCAN+rVV10", "program": "dft", "energy_above_hull_meV_per_atom": 47, "magnetic_order": "none"}, "notes_on_the_results": {"notes": ["By Löwdin's projections, Sn's valence shell holds 1.95 s and 1.28 p electrons, of which the p orbital along the axis of Vzz holds 0.45 electrons, and the two across it 0.42 each on average. These counts move charge from anions to cations, so they compare only between sites with like neighbours, and to about 0.03 electron. In our tests an imbalance of under 0.2 electron followed the gradient poorly. In a few test crystals an s electron was worth about +3.6 mm/s of shift, and a p electron −0.4."]}, "run_times": {"this_property": ["r²SCAN+rVV10 single point with electric field gradients (12 atoms, 108 k-points): 14 s on 16 vCPUs (Intel Xeon).", "r²SCAN+rVV10 single point (12 atoms, 108 k-points): 10 s on 16 vCPUs (Intel Xeon).", "Together these used 6.4 vCPU-minutes."]}}